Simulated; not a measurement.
{"formula": "Rb2PtP2", "space_group": "Cmcm", "property": "refractive index and optical absorption", "method": {"name": "r²SCAN+rVV10 by independent particles, moved to HSE06's gap, without excitons, local fields, phonons or spin–orbit coupling", "program": "dft", "known_error": "In our tests on 54 crystals with direct gaps over 1.2 eV, it missed the refractive index measured below the gap by 3% on average, while Abbe numbers were about a quarter too high, and absorption near the edge was often only half the measured."}, "notes": ["If p, d or f levels of Pt form a band edge, spin–orbit coupling mixes them, which can brighten a weak or forbidden transition, though not one that parity forbids, and can shrink the spread between polarisations.", "The onsets share the error of HSE06's gap. In our tests on nine compounds of Pd, Pt or Ir without moments, none an oxide, fluoride or chloride, HSE06 missed the measured gap by 0.3 eV on average, either way.", "Coordinates of k are in the reciprocal axes of the conventional cell."], "caution": "Some of these results are doubtful; see the notes after them.", "values": {"refractive_index_at_long_wavelengths": 2.71, "electronic_permittivity": 7.42, "refractive_index_at_589_nm": 3.4, "refractive_index_at_589_nm_by_polarisation": {"along a": 2.82, "along b": 3.23, "along c": 4.14}, "birefringence_at_long_wavelengths": 0.604, "birefringence_at_589_nm": 1.313, "abbe_number": null, "onset_of_direct_absorption_at_1_per_μm_eV": 1.77, "onset_above_band_gap_eV": 0.34, "onset_of_direct_absorption_at_10_per_μm_eV": 2.34, "direct_absorption_at_589_nm_per_μm": 7.0, "efficiency_of_an_ideal_solar_cell_0.5_μm_thick_by_direct_absorption_percent": 22.0}, "structure": {"cell": {"a": 6.459, "b": 14.325, "c": 6.082}, "sites": [["Rb", "4c", 0, 0.2105, 0.25], ["Rb", "4c", 0, 0.5814, 0.25], ["Pt", "4a", 0, 0, 0], ["P", "8g", 0.169, 0.8948, 0.25]], "relaxed_in": "r²SCAN+rVV10", "starting_structure": "a calculated one from the Materials Project"}, "ground_state": {"method": "r²SCAN+rVV10", "program": "dft", "energy_above_hull_meV_per_atom": 0, "magnetic_order": "none"}, "notes_on_the_results": {"notes": ["Every transition is moved up by 0.65 eV, which makes the least direct gap 1.54 eV, as in HSE06. The band gap in HSE06 is 1.42 eV, and without phonons nothing is absorbed between the two.", "The transition across r²SCAN+rVV10's least direct gap, at the zone-boundary point k = (0.5, 0.5, 0), is forbidden or nearly so: its Kane energy 2|p|²/m is under 0.01 eV. The first transition at that point whose mean Kane energy is 1 eV or more lies 1.09 eV higher.", "Some polarisation reaches 1 per μm at 1.75 eV, and at 2.29 eV all of them do, a spread of 0.55 eV. By axis, it is first reached at 2.08 eV along a, 2.29 eV along b and 1.75 eV along c.", "Up to 9 eV, the mean ε₂, smoothed by 0.1 eV, has peaks of 12 at 2.7 eV, 5.4 at 5.3 eV and 4.4 at 6.7 eV.", "Light of 589 nm lies above the direct gap, so the index there is the real part of a complex one, which we haven't tested and which can change fast with the wavelength. The mean index rises by 0.6876 from 656 to 486 nm, for an Abbe number of 3.5, which doesn't count, since the crystal absorbs at or near those wavelengths.", "The mean indices, the absorption, its onsets and the efficiency are from n and k averaged over the three principal polarisations, whose permittivities are the eigenvalues of the complex tensor. The electronic permittivity is the mean of those eigenvalues in the static limit, and so needn't be the mean index squared. At 589 nm the three polarisations have indices of 2.82, 3.23 and 4.14, and coefficients 4πk/λ of 1.1, 0.23 and 20 per μm. Where the polarisations differ much, a real film or powder can be far from their mean, depending on its grains' size and orientation.", "Sunlight (AM1.5G) offers 31.9 mA/cm² above the band gap of 1.42 eV, of which a film 500 nm thick on a mirror, with no reflection at its front, absorbs 21.4 by direct transitions. With only the radiative loss of a perfect absorber with that gap, a film's efficiency would be 22.0%.", "The remaining notes are on the crystal's structure and ground state.", "At its size, the gap in r²SCAN+rVV10 is typically 20 to 40% too narrow, by our tests, and can be under half the real one."]}, "run_times": {"this_property": ["HSE06 single point with band energies (10 atoms, 75 k-points, bands at 5 k-points): 20 s on 16 vCPUs (AMD EPYC).", "r²SCAN+rVV10 single point with independent-particle optics (10 atoms, 120 k-points, 60-point k-mesh for the optics, 107 bands, k·p interpolation between the k-points): 65 s on 4 vCPUs (Intel Xeon).", "r²SCAN+rVV10 single point with independent-particle optics (10 atoms, 120 k-points, 1 k-point for the optics, 26 empty bands): 27 s on 4 vCPUs (AMD EPYC).", "Together these used 11 vCPU-minutes."]}}